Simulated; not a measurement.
{"formula": "NbO2", "space_group": "P2_1/c", "property": "surface energy and band edges", "of": {"face": "(1 0 -1)", "termination": "O, with O at 0.08 Å and Nb at 0.99 Å beneath it as cut"}, "method": {"name": "r²SCAN on a slab, with HSE06 for the band edges that are marked so", "program": "dft", "known_error": "In our tests on ten faces, ionisation energies were on average 0.4 eV off in HSE06 and 0.8 in r²SCAN, and up to 1.1 and 1.7 too low (MgO), and seven faces' affinities 0.3 and 0.4 eV off on average, and up to 0.9 and 1.2; the surface energy is untested."}, "notes": ["The cut breaks 13.8 Nb–O (1.92 to 2.04 Å) bonds per nm², for the two new faces together.", "The slab is bare and stoichiometric. A learned potential (PET-OMat) chose its cut and starting positions, from which r²SCAN relaxed it, with its middle held. A reconstruction may have been missed."], "caution": "The crystal's structure or ground state is in some doubt; see the notes after the results.", "values": {"surface_energy_J_per_m2": 1.22, "ionisation_energy_eV": 5.14, "electron_affinity_eV": 4.73, "ionisation_energy_hse06_eV": 5.61, "electron_affinity_hse06_eV": 4.43, "gap_at_face_eV": 0.41, "tensile_surface_stress_averaged_over_directions_N_per_m": -0.4, "outer_atoms_move_out_from_slab_middle_A": {"O": -0.03}}, "structure": {"cell": {"a": 5.692, "b": 4.845, "c": 5.7, "beta": 116.53}, "sites": [["Nb", "4e", 0.2309, 0.0227, 0.2156], ["O", "4e", 0.1242, 0.7281, 0.404], ["O", "4e", 0.4045, 0.1997, 0.6083]], "relaxed_in": "r²SCAN", "starting_structure": "a calculated one from the Open Quantum Materials Database", "slab": {"atoms": 60, "thickness_A": 24.2, "surface_cell": {"a": 4.85, "b": 5.99, "gamma": 90.0}}}, "ground_state": {"method": "r²SCAN", "program": "dft", "energy_above_hull_meV_per_atom": 0, "magnetic_order": "none"}, "notes_on_the_results": {"notes": ["The remaining notes are on the crystal's structure and ground state.", "In r²SCAN, a gap as narrow as this crystal's is often half the real one, or less."]}, "run_times": {"this_property": ["The learned potential PET-OMat, first guess at the structure, which DFT may not use (12 atoms): 11 s on 4 vCPUs (AMD EPYC).", "The learned potential PET-OMat, screening and relaxations of candidate slabs, 3 runs (at most 128 atoms): from 62 s (1 face) to 5.2 min (12 faces) on 16 vCPUs, summing to 7.8 min.", "r²SCAN relaxation in a fixed cell, 5 runs (cell with vacuum): from 47 s (36 atoms, 16 k-points, 12 steps) to 73 s (60 atoms, 20 k-points, 9 steps) on 16 vCPUs (AMD EPYC), summing to 5.3 min.", "r²SCAN single point, 5 runs (cell with vacuum): from 21 s (36 atoms, 30 k-points) to 48 s (60 atoms, 25 k-points) on 16 vCPUs (AMD EPYC), summing to 2.8 min.", "r²SCAN single point, 5 runs: from 11 s (12 atoms, 175 k-points) to 44 s (36 atoms, 12 k-points, cell with vacuum) on 4 vCPUs (AMD EPYC), summing to 2.0 min.", "r²SCAN single point with band energies, 2 runs (60 atoms, cell with vacuum): 98 s (30 k-points, bands at 28 k-points) and 2.0 min (25 k-points, bands at 38 k-points) on 16 vCPUs (AMD EPYC).", "r²SCAN single point with band energies (12 atoms, 126 k-points, bands at 1 k-point): 8 s on 4 vCPUs (AMD EPYC).", "HSE06 single point with band energies (12 atoms, 126 k-points, bands at 3 k-points): 28 s on 16 vCPUs (AMD EPYC).", "HSE06 single point, 2 runs (36 atoms, cell with vacuum): 4.3 min (9 k-points) and 6.0 min (12 k-points) on 16 vCPUs (AMD EPYC).", "Together these used 8.2 vCPU-hours.", "These runs were for 3 cuts of its faces together."]}}